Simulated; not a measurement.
{"series": "A film of a polar (Pca2₁) fluorite-type crystal (111), 6 cation planes thick, at the polar bulk's lattice, between Ru(0001) electrodes, with 1/2 O removed and 1/2 N added for each outermost cation at the top face", "what_changes": "the film", "about": "These values are gathered from the members' own records, and the series may have further members that aren't given here. A pair of members is compared in the methods that have both. The methods disagree on it if two put it in opposite orders, each by more than any stated margin, and it's otherwise too close to tell if one is within that margin. Signs are counted likewise. A percentage is null where the mean size is within the margin. Agreement between methods doesn't show that they're right.", "quantities": [{"quantity": "the electron barrier at the top electrode, with the polarisation pointing towards it, with HSE06's band edges, in eV", "methods_and_checks": ["Each is a shorted, periodic stack at 0 K, relaxed in r²SCAN+rVV10 in VASP from one domain, with interfaces that the learned potential PET-MAD proposed. The other methods are single points on that structure. The electrodes are strained onto the film, by amounts and in cells that can differ between members. An alloy is one ordered arrangement. A stack with an electrode of pure Fe, Co or Ni has collinear spin, and any other has no spin, even if it's magnetic. A barrier is the distance from the Fermi level to the film's band edge, extrapolated to its outermost cations along the straight line of the electrostatic potential at its middle's atoms, whose slope is the field. In a polar (001) fluorite that line is fitted with a tail from each face, which falls to 31% a plane, so its field is the one that the middle would have without the faces' distortions. The values with HSE06's edges are r²SCAN+rVV10's, moved by HSE06's shift of the edge in the film's bulk, so for one bulk their changes are r²SCAN+rVV10's own. These ideal interfaces miss our marks against measured ones, which are rough, oxidised and full of defects. Our 52 barriers with HSE06's edges are a mean of 0.6 eV (28%) off, counting three that we couldn't calculate as wholly wrong, and their changes between electrodes 0.47 eV (94%), with 71% of signs right. In GaN the Fermi level always came out too near the valence band, by up to 1.2 eV. In our own tests, HSE06 in the whole stack differed from its edges alone by a mean of 0.15 eV, and by up to 0.7 (25%). An electrode twice as thick moved two stacks' barriers by up to 0.07 eV (3%), and Quantum ESPRESSO matched VASP's PBEsol barriers to a mean of 0.01 eV (under 1%). Faces of nearly the same energy can have very different barriers, and the search can miss a lower one. Between HfO₂, Hf₀.₅Zr₀.₅O₂ and ZrO₂ on one electrode, beyond the usual shift between those films, 30% of the barriers differed by over 0.25 eV (14% of their mean), and the worst by 2.5 eV, which can reverse the change on switching. So such a difference may come from the face that was found, and not from the film or electrode."], "members": [{"member": "HfO₂", "note": "Its cell has 45 Å², with an electrode strained by up to 2%.", "HSE06's edges on r²SCAN+rVV10's line-up": 2.34}, {"member": "Hf₀.₅Zr₀.₅O₂", "note": "Its cell has 45 Å², with an electrode strained by up to 3%.", "HSE06's edges on r²SCAN+rVV10's line-up": 2.04}, {"member": "ZrO₂", "note": "Its cell has 46 Å², with an electrode strained by up to 3%.", "HSE06's edges on r²SCAN+rVV10's line-up": 1.85}]}, {"quantity": "the electron barrier at the top electrode, with the polarisation pointing towards it, in eV", "methods_and_checks": ["Each is a shorted, periodic stack at 0 K, relaxed in r²SCAN+rVV10 in VASP from one domain, with interfaces that the learned potential PET-MAD proposed. The other methods are single points on that structure. The electrodes are strained onto the film, by amounts and in cells that can differ between members. An alloy is one ordered arrangement. A stack with an electrode of pure Fe, Co or Ni has collinear spin, and any other has no spin, even if it's magnetic. A barrier is the distance from the Fermi level to the film's band edge, extrapolated to its outermost cations along the straight line of the electrostatic potential at its middle's atoms, whose slope is the field. In a polar (001) fluorite that line is fitted with a tail from each face, which falls to 31% a plane, so its field is the one that the middle would have without the faces' distortions. These ideal interfaces miss our marks against measured ones, which are rough, oxidised and full of defects. Our 52 barriers with HSE06's edges are a mean of 0.6 eV (28%) off, counting three that we couldn't calculate as wholly wrong, and their changes between electrodes 0.47 eV (94%), with 71% of signs right. In GaN the Fermi level always came out too near the valence band, by up to 1.2 eV. In our own tests, HSE06 in the whole stack differed from its edges alone by a mean of 0.15 eV, and by up to 0.7 (25%). An electrode twice as thick moved two stacks' barriers by up to 0.07 eV (3%), and Quantum ESPRESSO matched VASP's PBEsol barriers to a mean of 0.01 eV (under 1%). Faces of nearly the same energy can have very different barriers, and the search can miss a lower one. Between HfO₂, Hf₀.₅Zr₀.₅O₂ and ZrO₂ on one electrode, beyond the usual shift between those films, 30% of the barriers differed by over 0.25 eV (14% of their mean), and the worst by 2.5 eV, which can reverse the change on switching. So such a difference may come from the face that was found, and not from the film or electrode."], "members": [{"member": "HfO₂", "note": "Its cell has 45 Å², with an electrode strained by up to 2%.", "r²SCAN+rVV10": 1.91, "PBEsol": 1.66, "LDA": 1.58, "RPBE": 1.78, "TASK": 2.38}, {"member": "Hf₀.₅Zr₀.₅O₂", "note": "Its cell has 45 Å², with an electrode strained by up to 3%.", "r²SCAN+rVV10": 1.62, "PBEsol": 1.4, "LDA": 1.35, "RPBE": 1.46, "TASK": 1.94}, {"member": "ZrO₂", "note": "Its cell has 46 Å², with an electrode strained by up to 3%.", "r²SCAN+rVV10": 1.44, "PBEsol": 1.23, "LDA": 1.19, "RPBE": 1.28, "TASK": 1.73}], "agreement": {"margin": 0.05, "all methods": {"on_each_member's_sign": {"agree": 3, "disagree": 0}, "on_each_pair's_order": {"agree": 3, "disagree": 0}}, "PBEsol against r²SCAN+rVV10": {"on_each_member's_sign": {"agree": 3, "disagree": 0}, "on_each_pair's_order": {"agree": 3, "disagree": 0}, "mean_difference": -0.227, "mean_absolute_difference_as_percent_of_the_mean_size": 13.7, "mean_absolute_difference_in_changes_between_members_as_percent_of_their_mean_size": 8.5}, "LDA against r²SCAN+rVV10": {"on_each_member's_sign": {"agree": 3, "disagree": 0}, "on_each_pair's_order": {"agree": 3, "disagree": 0}, "mean_difference": -0.283, "mean_absolute_difference_as_percent_of_the_mean_size": 17.1, "mean_absolute_difference_in_changes_between_members_as_percent_of_their_mean_size": 17.0}, "RPBE against r²SCAN+rVV10": {"on_each_member's_sign": {"agree": 3, "disagree": 0}, "on_each_pair's_order": {"agree": 3, "disagree": 0}, "mean_difference": -0.15, "mean_absolute_difference_as_percent_of_the_mean_size": 9.1, "mean_absolute_difference_in_changes_between_members_as_percent_of_their_mean_size": 6.4}, "TASK against r²SCAN+rVV10": {"on_each_member's_sign": {"agree": 3, "disagree": 0}, "on_each_pair's_order": {"agree": 3, "disagree": 0}, "mean_difference": 0.36, "mean_absolute_difference_as_percent_of_the_mean_size": 21.7, "mean_absolute_difference_in_changes_between_members_as_percent_of_their_mean_size": 38.3}}}, {"quantity": "the electron barrier at the top electrode, with the polarisation pointing away from it, with HSE06's band edges, in eV", "methods_and_checks": ["Each is a shorted, periodic stack at 0 K, relaxed in r²SCAN+rVV10 in VASP from one domain, with interfaces that the learned potential PET-MAD proposed. The other methods are single points on that structure. The electrodes are strained onto the film, by amounts and in cells that can differ between members. An alloy is one ordered arrangement. A stack with an electrode of pure Fe, Co or Ni has collinear spin, and any other has no spin, even if it's magnetic. A barrier is the distance from the Fermi level to the film's band edge, extrapolated to its outermost cations along the straight line of the electrostatic potential at its middle's atoms, whose slope is the field. In a polar (001) fluorite that line is fitted with a tail from each face, which falls to 31% a plane, so its field is the one that the middle would have without the faces' distortions. The values with HSE06's edges are r²SCAN+rVV10's, moved by HSE06's shift of the edge in the film's bulk, so for one bulk their changes are r²SCAN+rVV10's own. These ideal interfaces miss our marks against measured ones, which are rough, oxidised and full of defects. Our 52 barriers with HSE06's edges are a mean of 0.6 eV (28%) off, counting three that we couldn't calculate as wholly wrong, and their changes between electrodes 0.47 eV (94%), with 71% of signs right. In GaN the Fermi level always came out too near the valence band, by up to 1.2 eV. In our own tests, HSE06 in the whole stack differed from its edges alone by a mean of 0.15 eV, and by up to 0.7 (25%). An electrode twice as thick moved two stacks' barriers by up to 0.07 eV (3%), and Quantum ESPRESSO matched VASP's PBEsol barriers to a mean of 0.01 eV (under 1%). Faces of nearly the same energy can have very different barriers, and the search can miss a lower one. Between HfO₂, Hf₀.₅Zr₀.₅O₂ and ZrO₂ on one electrode, beyond the usual shift between those films, 30% of the barriers differed by over 0.25 eV (14% of their mean), and the worst by 2.5 eV, which can reverse the change on switching. So such a difference may come from the face that was found, and not from the film or electrode."], "members": [{"member": "HfO₂", "note": "Its cell has 45 Å², with an electrode strained by up to 2%.", "HSE06's edges on r²SCAN+rVV10's line-up": 2.44}, {"member": "Hf₀.₅Zr₀.₅O₂", "note": "Its cell has 45 Å², with an electrode strained by up to 3%.", "HSE06's edges on r²SCAN+rVV10's line-up": 2.09}, {"member": "ZrO₂", "note": "Its cell has 46 Å², with an electrode strained by up to 3%.", "HSE06's edges on r²SCAN+rVV10's line-up": 1.94}]}, {"quantity": "the electron barrier at the top electrode, with the polarisation pointing away from it, in eV", "methods_and_checks": ["Each is a shorted, periodic stack at 0 K, relaxed in r²SCAN+rVV10 in VASP from one domain, with interfaces that the learned potential PET-MAD proposed. The other methods are single points on that structure. The electrodes are strained onto the film, by amounts and in cells that can differ between members. An alloy is one ordered arrangement. A stack with an electrode of pure Fe, Co or Ni has collinear spin, and any other has no spin, even if it's magnetic. A barrier is the distance from the Fermi level to the film's band edge, extrapolated to its outermost cations along the straight line of the electrostatic potential at its middle's atoms, whose slope is the field. In a polar (001) fluorite that line is fitted with a tail from each face, which falls to 31% a plane, so its field is the one that the middle would have without the faces' distortions. These ideal interfaces miss our marks against measured ones, which are rough, oxidised and full of defects. Our 52 barriers with HSE06's edges are a mean of 0.6 eV (28%) off, counting three that we couldn't calculate as wholly wrong, and their changes between electrodes 0.47 eV (94%), with 71% of signs right. In GaN the Fermi level always came out too near the valence band, by up to 1.2 eV. In our own tests, HSE06 in the whole stack differed from its edges alone by a mean of 0.15 eV, and by up to 0.7 (25%). An electrode twice as thick moved two stacks' barriers by up to 0.07 eV (3%), and Quantum ESPRESSO matched VASP's PBEsol barriers to a mean of 0.01 eV (under 1%). Faces of nearly the same energy can have very different barriers, and the search can miss a lower one. Between HfO₂, Hf₀.₅Zr₀.₅O₂ and ZrO₂ on one electrode, beyond the usual shift between those films, 30% of the barriers differed by over 0.25 eV (14% of their mean), and the worst by 2.5 eV, which can reverse the change on switching. So such a difference may come from the face that was found, and not from the film or electrode."], "members": [{"member": "HfO₂", "note": "Its cell has 45 Å², with an electrode strained by up to 2%.", "r²SCAN+rVV10": 2.02, "PBEsol": 1.77, "LDA": 1.69, "RPBE": 1.88, "TASK": 2.5}, {"member": "Hf₀.₅Zr₀.₅O₂", "note": "Its cell has 45 Å², with an electrode strained by up to 3%.", "r²SCAN+rVV10": 1.66, "PBEsol": 1.44, "LDA": 1.39, "RPBE": 1.49, "TASK": 2.0}, {"member": "ZrO₂", "note": "Its cell has 46 Å², with an electrode strained by up to 3%.", "r²SCAN+rVV10": 1.54, "PBEsol": 1.31, "LDA": 1.27, "RPBE": 1.36, "TASK": 1.84}], "agreement": {"margin": 0.05, "all methods": {"on_each_member's_sign": {"agree": 3, "disagree": 0}, "on_each_pair's_order": {"agree": 3, "disagree": 0}}, "PBEsol against r²SCAN+rVV10": {"on_each_member's_sign": {"agree": 3, "disagree": 0}, "on_each_pair's_order": {"agree": 3, "disagree": 0}, "mean_difference": -0.233, "mean_absolute_difference_as_percent_of_the_mean_size": 13.4, "mean_absolute_difference_in_changes_between_members_as_percent_of_their_mean_size": 6.3}, "LDA against r²SCAN+rVV10": {"on_each_member's_sign": {"agree": 3, "disagree": 0}, "on_each_pair's_order": {"agree": 3, "disagree": 0}, "mean_difference": -0.29, "mean_absolute_difference_as_percent_of_the_mean_size": 16.7, "mean_absolute_difference_in_changes_between_members_as_percent_of_their_mean_size": 12.5}, "RPBE against r²SCAN+rVV10": {"on_each_member's_sign": {"agree": 3, "disagree": 0}, "on_each_pair's_order": {"agree": 3, "disagree": 0}, "mean_difference": -0.163, "mean_absolute_difference_as_percent_of_the_mean_size": 9.4, "mean_absolute_difference_in_changes_between_members_as_percent_of_their_mean_size": 8.3}, "TASK against r²SCAN+rVV10": {"on_each_member's_sign": {"agree": 3, "disagree": 0}, "on_each_pair's_order": {"agree": 3, "disagree": 0}, "mean_difference": 0.373, "mean_absolute_difference_as_percent_of_the_mean_size": 21.5, "mean_absolute_difference_in_changes_between_members_as_percent_of_their_mean_size": 37.5}}}, {"quantity": "the upward polarisation in the film's middle, as a share of the bulk's at the same strain, after relaxing from the upward state", "methods_and_checks": ["Each is a shorted, periodic stack at 0 K, relaxed in r²SCAN+rVV10 in VASP from one domain, with interfaces that the learned potential PET-MAD proposed. The other methods are single points on that structure. The electrodes are strained onto the film, by amounts and in cells that can differ between members. An alloy is one ordered arrangement. A stack with an electrode of pure Fe, Co or Ni has collinear spin, and any other has no spin, even if it's magnetic. The barriers' changes on switching also miss our mark. Eight are a mean of 0.7 eV (130%) from measured ones, which is worse than guessing no change. SrRuO₃'s screening length on BaTiO₃ is 2.1 and 3.4 times two measured ones. An electrode twice as thick moved two stacks' changes by 0.05 eV (14 and 10%). Faces of nearly the same energy can have very different barriers, and the search can miss a lower one. Between HfO₂, Hf₀.₅Zr₀.₅O₂ and ZrO₂ on one electrode, beyond the usual shift between those films, 30% of the barriers differed by over 0.25 eV (14% of their mean), and the worst by 2.5 eV, which can reverse the change on switching. So such a difference may come from the face that was found, and not from the film or electrode."], "members": [{"member": "HfO₂", "note": "Its cell has 45 Å², with an electrode strained by up to 2%.", "r²SCAN+rVV10": 0.97}, {"member": "Hf₀.₅Zr₀.₅O₂", "note": "Its cell has 45 Å², with an electrode strained by up to 3%.", "r²SCAN+rVV10": 0.94}, {"member": "ZrO₂", "note": "Its cell has 46 Å², with an electrode strained by up to 3%.", "r²SCAN+rVV10": 0.95}]}, {"quantity": "the downward polarisation in the film's middle, as a share of the bulk's at the same strain, after relaxing from the downward state", "methods_and_checks": ["Each is a shorted, periodic stack at 0 K, relaxed in r²SCAN+rVV10 in VASP from one domain, with interfaces that the learned potential PET-MAD proposed. The other methods are single points on that structure. The electrodes are strained onto the film, by amounts and in cells that can differ between members. An alloy is one ordered arrangement. A stack with an electrode of pure Fe, Co or Ni has collinear spin, and any other has no spin, even if it's magnetic. The barriers' changes on switching also miss our mark. Eight are a mean of 0.7 eV (130%) from measured ones, which is worse than guessing no change. SrRuO₃'s screening length on BaTiO₃ is 2.1 and 3.4 times two measured ones. An electrode twice as thick moved two stacks' changes by 0.05 eV (14 and 10%). Faces of nearly the same energy can have very different barriers, and the search can miss a lower one. Between HfO₂, Hf₀.₅Zr₀.₅O₂ and ZrO₂ on one electrode, beyond the usual shift between those films, 30% of the barriers differed by over 0.25 eV (14% of their mean), and the worst by 2.5 eV, which can reverse the change on switching. So such a difference may come from the face that was found, and not from the film or electrode."], "members": [{"member": "HfO₂", "note": "Its cell has 45 Å², with an electrode strained by up to 2%.", "r²SCAN+rVV10": 1.08}, {"member": "Hf₀.₅Zr₀.₅O₂", "note": "Its cell has 45 Å², with an electrode strained by up to 3%.", "r²SCAN+rVV10": 1.12}, {"member": "ZrO₂", "note": "Its cell has 46 Å², with an electrode strained by up to 3%.", "r²SCAN+rVV10": 1.13}]}, {"quantity": "the top electrode's electron barrier with the polarisation pointing away from it, less that with it pointing towards it, in eV", "methods_and_checks": ["Each is a shorted, periodic stack at 0 K, relaxed in r²SCAN+rVV10 in VASP from one domain, with interfaces that the learned potential PET-MAD proposed. The other methods are single points on that structure. The electrodes are strained onto the film, by amounts and in cells that can differ between members. An alloy is one ordered arrangement. A stack with an electrode of pure Fe, Co or Ni has collinear spin, and any other has no spin, even if it's magnetic. A barrier is the distance from the Fermi level to the film's band edge, extrapolated to its outermost cations along the straight line of the electrostatic potential at its middle's atoms, whose slope is the field. In a polar (001) fluorite that line is fitted with a tail from each face, which falls to 31% a plane, so its field is the one that the middle would have without the faces' distortions. A cubic electrode on a perovskite starts from one registry in both polarities, and otherwise each polarity has its own lowest interfaces. A change in their bonding can outweigh the imperfect screening, and reverse the sign. The barriers' changes on switching also miss our mark. Eight are a mean of 0.7 eV (130%) from measured ones, which is worse than guessing no change. SrRuO₃'s screening length on BaTiO₃ is 2.1 and 3.4 times two measured ones. An electrode twice as thick moved two stacks' changes by 0.05 eV (14 and 10%). Faces of nearly the same energy can have very different barriers, and the search can miss a lower one. Between HfO₂, Hf₀.₅Zr₀.₅O₂ and ZrO₂ on one electrode, beyond the usual shift between those films, 30% of the barriers differed by over 0.25 eV (14% of their mean), and the worst by 2.5 eV, which can reverse the change on switching. So such a difference may come from the face that was found, and not from the film or electrode."], "members": [{"member": "HfO₂", "note": "Its cell has 45 Å², with an electrode strained by up to 2%.", "r²SCAN+rVV10": 0.1, "PBEsol": 0.1, "LDA": 0.11, "RPBE": 0.1, "TASK": 0.12}, {"member": "Hf₀.₅Zr₀.₅O₂", "note": "Its cell has 45 Å², with an electrode strained by up to 3%.", "r²SCAN+rVV10": 0.04, "PBEsol": 0.04, "LDA": 0.04, "RPBE": 0.03, "TASK": 0.06}, {"member": "ZrO₂", "note": "Its cell has 46 Å², with an electrode strained by up to 3%.", "r²SCAN+rVV10": 0.09, "PBEsol": 0.08, "LDA": 0.08, "RPBE": 0.07, "TASK": 0.11}], "agreement": {"margin": 0.05, "all methods": {"on_each_member's_sign": {"agree": 2, "disagree": 0, "too_close_to_tell": 1}, "on_each_pair's_order": {"agree": 1, "disagree": 0, "too_close_to_tell": 2}}, "PBEsol against r²SCAN+rVV10": {"on_each_member's_sign": {"agree": 2, "disagree": 0, "too_close_to_tell": 1}, "on_each_pair's_order": {"agree": 1, "disagree": 0, "too_close_to_tell": 2}, "mean_difference": -0.00333, "mean_absolute_difference_as_percent_of_the_mean_size": 4.3, "mean_absolute_difference_in_changes_between_members_as_percent_of_their_mean_size": null}, "LDA against r²SCAN+rVV10": {"on_each_member's_sign": {"agree": 2, "disagree": 0, "too_close_to_tell": 1}, "on_each_pair's_order": {"agree": 1, "disagree": 0, "too_close_to_tell": 2}, "mean_difference": 0.0, "mean_absolute_difference_as_percent_of_the_mean_size": 8.7, "mean_absolute_difference_in_changes_between_members_as_percent_of_their_mean_size": null}, "RPBE against r²SCAN+rVV10": {"on_each_member's_sign": {"agree": 2, "disagree": 0, "too_close_to_tell": 1}, "on_each_pair's_order": {"agree": 1, "disagree": 0, "too_close_to_tell": 2}, "mean_difference": -0.01, "mean_absolute_difference_as_percent_of_the_mean_size": 13.0, "mean_absolute_difference_in_changes_between_members_as_percent_of_their_mean_size": null}, "TASK against r²SCAN+rVV10": {"on_each_member's_sign": {"agree": 2, "disagree": 0, "too_close_to_tell": 1}, "on_each_pair's_order": {"agree": 1, "disagree": 0, "too_close_to_tell": 2}, "mean_difference": 0.02, "mean_absolute_difference_as_percent_of_the_mean_size": 26.1, "mean_absolute_difference_in_changes_between_members_as_percent_of_their_mean_size": null}}}, {"quantity": "the top electrode's effective screening length, in Å", "methods_and_checks": ["Each is a shorted, periodic stack at 0 K, relaxed in r²SCAN+rVV10 in VASP from one domain, with interfaces that the learned potential PET-MAD proposed. The other methods are single points on that structure. The electrodes are strained onto the film, by amounts and in cells that can differ between members. An alloy is one ordered arrangement. A stack with an electrode of pure Fe, Co or Ni has collinear spin, and any other has no spin, even if it's magnetic. A barrier is the distance from the Fermi level to the film's band edge, extrapolated to its outermost cations along the straight line of the electrostatic potential at its middle's atoms, whose slope is the field. In a polar (001) fluorite that line is fitted with a tail from each face, which falls to 31% a plane, so its field is the one that the middle would have without the faces' distortions. The effective screening length is ε₀ times the barrier's change on switching, over the displacement field's. A cubic electrode on a perovskite starts from one registry in both polarities, and otherwise each polarity has its own lowest interfaces. A change in their bonding can outweigh the imperfect screening, and reverse the sign. The barriers' changes on switching also miss our mark. Eight are a mean of 0.7 eV (130%) from measured ones, which is worse than guessing no change. SrRuO₃'s screening length on BaTiO₃ is 2.1 and 3.4 times two measured ones. An electrode twice as thick moved two stacks' changes by 0.05 eV (14 and 10%). Faces of nearly the same energy can have very different barriers, and the search can miss a lower one. Between HfO₂, Hf₀.₅Zr₀.₅O₂ and ZrO₂ on one electrode, beyond the usual shift between those films, 30% of the barriers differed by over 0.25 eV (14% of their mean), and the worst by 2.5 eV, which can reverse the change on switching. So such a difference may come from the face that was found, and not from the film or electrode."], "members": [{"member": "HfO₂", "note": "Its cell has 45 Å², with an electrode strained by up to 2%.", "r²SCAN+rVV10": 0.014}, {"member": "Hf₀.₅Zr₀.₅O₂", "note": "Its cell has 45 Å², with an electrode strained by up to 3%.", "r²SCAN+rVV10": 0.006}, {"member": "ZrO₂", "note": "Its cell has 46 Å², with an electrode strained by up to 3%.", "r²SCAN+rVV10": 0.013}]}, {"quantity": "the built-in voltage, as the top's electron barrier less the bottom's at no displacement field, in V", "methods_and_checks": ["Each is a shorted, periodic stack at 0 K, relaxed in r²SCAN+rVV10 in VASP from one domain, with interfaces that the learned potential PET-MAD proposed. The other methods are single points on that structure. The electrodes are strained onto the film, by amounts and in cells that can differ between members. An alloy is one ordered arrangement. A stack with an electrode of pure Fe, Co or Ni has collinear spin, and any other has no spin, even if it's magnetic. A barrier is the distance from the Fermi level to the film's band edge, extrapolated to its outermost cations along the straight line of the electrostatic potential at its middle's atoms, whose slope is the field. In a polar (001) fluorite that line is fitted with a tail from each face, which falls to 31% a plane, so its field is the one that the middle would have without the faces' distortions. The four built-in voltages that we checked against measurements were a mean of 1.3 V (about 190%) off, and two had the wrong sign. Faces of nearly the same energy can have very different barriers, and the search can miss a lower one. Between HfO₂, Hf₀.₅Zr₀.₅O₂ and ZrO₂ on one electrode, beyond the usual shift between those films, 30% of the barriers differed by over 0.25 eV (14% of their mean), and the worst by 2.5 eV, which can reverse the change on switching. So such a difference may come from the face that was found, and not from the film or electrode."], "members": [{"member": "HfO₂", "note": "Its cell has 45 Å², with an electrode strained by up to 2%.", "r²SCAN+rVV10": -0.21, "PBEsol": -0.18, "LDA": -0.17, "RPBE": -0.19, "TASK": -0.24}, {"member": "Hf₀.₅Zr₀.₅O₂", "note": "Its cell has 45 Å², with an electrode strained by up to 3%.", "r²SCAN+rVV10": -0.26, "PBEsol": -0.21, "LDA": -0.21, "RPBE": -0.22, "TASK": -0.29}, {"member": "ZrO₂", "note": "Its cell has 46 Å², with an electrode strained by up to 3%.", "r²SCAN+rVV10": -0.22, "PBEsol": -0.18, "LDA": -0.18, "RPBE": -0.19, "TASK": -0.26}], "agreement": {"margin": 0.05, "all methods": {"on_each_member's_sign": {"agree": 3, "disagree": 0}, "on_each_pair's_order": {"agree": 0, "disagree": 0, "too_close_to_tell": 3}}, "PBEsol against r²SCAN+rVV10": {"on_each_member's_sign": {"agree": 3, "disagree": 0}, "on_each_pair's_order": {"agree": 0, "disagree": 0, "too_close_to_tell": 3}, "mean_difference": 0.04, "mean_absolute_difference_as_percent_of_the_mean_size": 17.4, "mean_absolute_difference_in_changes_between_members_as_percent_of_their_mean_size": null}, "LDA against r²SCAN+rVV10": {"on_each_member's_sign": {"agree": 3, "disagree": 0}, "on_each_pair's_order": {"agree": 0, "disagree": 0, "too_close_to_tell": 3}, "mean_difference": 0.0433, "mean_absolute_difference_as_percent_of_the_mean_size": 18.8, "mean_absolute_difference_in_changes_between_members_as_percent_of_their_mean_size": null}, "RPBE against r²SCAN+rVV10": {"on_each_member's_sign": {"agree": 3, "disagree": 0}, "on_each_pair's_order": {"agree": 0, "disagree": 0, "too_close_to_tell": 3}, "mean_difference": 0.03, "mean_absolute_difference_as_percent_of_the_mean_size": 13.0, "mean_absolute_difference_in_changes_between_members_as_percent_of_their_mean_size": null}, "TASK against r²SCAN+rVV10": {"on_each_member's_sign": {"agree": 3, "disagree": 0}, "on_each_pair's_order": {"agree": 0, "disagree": 0, "too_close_to_tell": 3}, "mean_difference": -0.0333, "mean_absolute_difference_as_percent_of_the_mean_size": 14.5, "mean_absolute_difference_in_changes_between_members_as_percent_of_their_mean_size": null}}}, {"quantity": "the energy polarised upwards less downwards, in J/m²", "methods_and_checks": ["Each is a shorted, periodic stack at 0 K, relaxed in r²SCAN+rVV10 in VASP from one domain, with interfaces that the learned potential PET-MAD proposed. The other methods are single points on that structure. The electrodes are strained onto the film, by amounts and in cells that can differ between members. An alloy is one ordered arrangement. A stack with an electrode of pure Fe, Co or Ni has collinear spin, and any other has no spin, even if it's magnetic. These energies have no measured values to be checked against. Faces of nearly the same energy can have very different barriers, and the search can miss a lower one. Between HfO₂, Hf₀.₅Zr₀.₅O₂ and ZrO₂ on one electrode, beyond the usual shift between those films, 30% of the barriers differed by over 0.25 eV (14% of their mean), and the worst by 2.5 eV, which can reverse the change on switching. So such a difference may come from the face that was found, and not from the film or electrode."], "members": [{"member": "HfO₂", "note": "Its cell has 45 Å², with an electrode strained by up to 2%.", "r²SCAN+rVV10": -0.22, "PBEsol": -0.22, "LDA": -0.23, "RPBE": -0.2}, {"member": "Hf₀.₅Zr₀.₅O₂", "note": "Its cell has 45 Å², with an electrode strained by up to 3%.", "r²SCAN+rVV10": -0.25, "PBEsol": -0.26, "LDA": -0.27, "RPBE": -0.24}, {"member": "ZrO₂", "note": "Its cell has 46 Å², with an electrode strained by up to 3%.", "r²SCAN+rVV10": -0.22, "PBEsol": -0.24, "LDA": -0.26, "RPBE": -0.21}], "agreement": {"margin": 0.03, "all methods": {"on_each_member's_sign": {"agree": 3, "disagree": 0}, "on_each_pair's_order": {"agree": 0, "disagree": 0, "too_close_to_tell": 3}}, "PBEsol against r²SCAN+rVV10": {"on_each_member's_sign": {"agree": 3, "disagree": 0}, "on_each_pair's_order": {"agree": 0, "disagree": 0, "too_close_to_tell": 3}, "mean_difference": -0.01, "mean_absolute_difference_as_percent_of_the_mean_size": 4.3, "mean_absolute_difference_in_changes_between_members_as_percent_of_their_mean_size": null}, "LDA against r²SCAN+rVV10": {"on_each_member's_sign": {"agree": 3, "disagree": 0}, "on_each_pair's_order": {"agree": 0, "disagree": 0, "too_close_to_tell": 3}, "mean_difference": -0.0233, "mean_absolute_difference_as_percent_of_the_mean_size": 10.1, "mean_absolute_difference_in_changes_between_members_as_percent_of_their_mean_size": null}, "RPBE against r²SCAN+rVV10": {"on_each_member's_sign": {"agree": 3, "disagree": 0}, "on_each_pair's_order": {"agree": 0, "disagree": 0, "too_close_to_tell": 3}, "mean_difference": 0.0133, "mean_absolute_difference_as_percent_of_the_mean_size": 5.8, "mean_absolute_difference_in_changes_between_members_as_percent_of_their_mean_size": null}}}, {"quantity": "the energy of the change, with the film polarised upwards, in eV for each atom or OH added, removed or replaced, against the gases' molecules", "methods_and_checks": ["Each is a shorted, periodic stack at 0 K, relaxed in r²SCAN+rVV10 in VASP from one domain, with interfaces that the learned potential PET-MAD proposed. The other methods are single points on that structure. The electrodes are strained onto the film, by amounts and in cells that can differ between members. An alloy is one ordered arrangement. A stack with an electrode of pure Fe, Co or Ni has collinear spin, and any other has no spin, even if it's magnetic. These energies have no measured values to be checked against. Faces of nearly the same energy can have very different barriers, and the search can miss a lower one. Between HfO₂, Hf₀.₅Zr₀.₅O₂ and ZrO₂ on one electrode, beyond the usual shift between those films, 30% of the barriers differed by over 0.25 eV (14% of their mean), and the worst by 2.5 eV, which can reverse the change on switching. So such a difference may come from the face that was found, and not from the film or electrode."], "members": [{"member": "HfO₂", "note": "Its cell has 45 Å², with an electrode strained by up to 2%.", "r²SCAN+rVV10": 2.02, "PBEsol": 1.76, "LDA": 1.83, "RPBE": 2.0}, {"member": "Hf₀.₅Zr₀.₅O₂", "note": "Its cell has 45 Å², with an electrode strained by up to 3%.", "r²SCAN+rVV10": 2.02, "PBEsol": 1.74, "LDA": 1.8, "RPBE": 2.0}, {"member": "ZrO₂", "note": "Its cell has 46 Å², with an electrode strained by up to 3%.", "r²SCAN+rVV10": 2.0, "PBEsol": 1.71, "LDA": 1.77, "RPBE": 1.99}], "agreement": {"margin": 0.05, "all methods": {"on_each_member's_sign": {"agree": 3, "disagree": 0}, "on_each_pair's_order": {"agree": 0, "disagree": 0, "too_close_to_tell": 3}}, "PBEsol against r²SCAN+rVV10": {"on_each_member's_sign": {"agree": 3, "disagree": 0}, "on_each_pair's_order": {"agree": 0, "disagree": 0, "too_close_to_tell": 3}, "mean_difference": -0.277, "mean_absolute_difference_as_percent_of_the_mean_size": 13.7, "mean_absolute_difference_in_changes_between_members_as_percent_of_their_mean_size": null}, "LDA against r²SCAN+rVV10": {"on_each_member's_sign": {"agree": 3, "disagree": 0}, "on_each_pair's_order": {"agree": 0, "disagree": 0, "too_close_to_tell": 3}, "mean_difference": -0.213, "mean_absolute_difference_as_percent_of_the_mean_size": 10.6, "mean_absolute_difference_in_changes_between_members_as_percent_of_their_mean_size": null}, "RPBE against r²SCAN+rVV10": {"on_each_member's_sign": {"agree": 3, "disagree": 0}, "on_each_pair's_order": {"agree": 0, "disagree": 0, "too_close_to_tell": 3}, "mean_difference": -0.0167, "mean_absolute_difference_as_percent_of_the_mean_size": 0.8, "mean_absolute_difference_in_changes_between_members_as_percent_of_their_mean_size": null}}}, {"quantity": "the energy of the change, with the film polarised downwards, in eV for each atom or OH added, removed or replaced, against the gases' molecules", "methods_and_checks": ["Each is a shorted, periodic stack at 0 K, relaxed in r²SCAN+rVV10 in VASP from one domain, with interfaces that the learned potential PET-MAD proposed. The other methods are single points on that structure. The electrodes are strained onto the film, by amounts and in cells that can differ between members. An alloy is one ordered arrangement. A stack with an electrode of pure Fe, Co or Ni has collinear spin, and any other has no spin, even if it's magnetic. These energies have no measured values to be checked against. Faces of nearly the same energy can have very different barriers, and the search can miss a lower one. Between HfO₂, Hf₀.₅Zr₀.₅O₂ and ZrO₂ on one electrode, beyond the usual shift between those films, 30% of the barriers differed by over 0.25 eV (14% of their mean), and the worst by 2.5 eV, which can reverse the change on switching. So such a difference may come from the face that was found, and not from the film or electrode."], "members": [{"member": "HfO₂", "note": "Its cell has 45 Å², with an electrode strained by up to 2%.", "r²SCAN+rVV10": 2.33, "PBEsol": 2.06, "LDA": 2.15, "RPBE": 2.28}, {"member": "Hf₀.₅Zr₀.₅O₂", "note": "Its cell has 45 Å², with an electrode strained by up to 3%.", "r²SCAN+rVV10": 2.38, "PBEsol": 2.11, "LDA": 2.19, "RPBE": 2.34}, {"member": "ZrO₂", "note": "Its cell has 46 Å², with an electrode strained by up to 3%.", "r²SCAN+rVV10": 2.31, "PBEsol": 2.05, "LDA": 2.13, "RPBE": 2.28}], "agreement": {"margin": 0.05, "all methods": {"on_each_member's_sign": {"agree": 3, "disagree": 0}, "on_each_pair's_order": {"agree": 1, "disagree": 0, "too_close_to_tell": 2}}, "PBEsol against r²SCAN+rVV10": {"on_each_member's_sign": {"agree": 3, "disagree": 0}, "on_each_pair's_order": {"agree": 1, "disagree": 0, "too_close_to_tell": 2}, "mean_difference": -0.267, "mean_absolute_difference_as_percent_of_the_mean_size": 11.4, "mean_absolute_difference_in_changes_between_members_as_percent_of_their_mean_size": null}, "LDA against r²SCAN+rVV10": {"on_each_member's_sign": {"agree": 3, "disagree": 0}, "on_each_pair's_order": {"agree": 1, "disagree": 0, "too_close_to_tell": 2}, "mean_difference": -0.183, "mean_absolute_difference_as_percent_of_the_mean_size": 7.8, "mean_absolute_difference_in_changes_between_members_as_percent_of_their_mean_size": null}, "RPBE against r²SCAN+rVV10": {"on_each_member's_sign": {"agree": 3, "disagree": 0}, "on_each_pair's_order": {"agree": 1, "disagree": 0, "too_close_to_tell": 2}, "mean_difference": -0.04, "mean_absolute_difference_as_percent_of_the_mean_size": 1.7, "mean_absolute_difference_in_changes_between_members_as_percent_of_their_mean_size": null}}}]}